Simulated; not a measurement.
{"formula": "FePd", "space_group": "P4/mmm", "property": "band gap", "method": {"name": "HSE06, without phonons or spin–orbit coupling", "program": "dft", "known_error": "In our tests HSE06 closed several narrow gaps, of up to 0.3 eV, and an optical one of 0.75 eV. A zero can also be false where the real crystal has a lower symmetry."}, "notes": ["The remaining notes are on the crystal's structure and ground state.", "r²SCAN puts the magnetic metals Cr, Fe and Co too low in energy beside many of their compounds, so one that has been made can seem unstable, most of all where that element is among its competing phases.", "r²SCAN can give a metal moments that are too large, or that the real one lacks, and can choose the wrong order."], "values": {"band_gap_eV": 0.0}, "structure": {"cell": {"a": 2.706, "c": 3.738}, "sites": [["Fe", "1a", 0, 0, 0], ["Pd", "1d", 0.5, 0.5, 0.5]], "relaxed_in": "r²SCAN", "starting_structure": "a calculated one from the Materials Project"}, "ground_state": {"method": "r²SCAN", "program": "dft", "energy_above_hull_meV_per_atom": 3, "band_gap_eV": 0.0, "magnetic_order": "ferromagnetic"}, "notes_on_the_results": {"notes": ["Neither spin has a gap at the Fermi level in HSE06."]}, "run_times": {"this_property": ["HSE06 single point with band energies (2 atoms, 500 k-points, bands at 4 k-points, spin-polarised): 69 s on 16 vCPUs (Intel Xeon).", "HSE06 single point (2 atoms, 500 k-points, spin-polarised): 19 s on 16 vCPUs (AMD EPYC).", "Together these used 23 vCPU-minutes."]}}